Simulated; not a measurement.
{"material": "amorphous SiO₂/largely crystalline HfO₂ with an oxide layer of 50% Nb and 50% Y", "family": "dipole layers between amorphous silica and largely crystalline hafnia", "design": {"dopant": "Nb", "codopant": "Y", "share": 50}, "added_cations_1e14_per_cm2": {"Nb": 3.63, "Y": 3.63}, "method": "Learned potentials made this structure. NEP89 quenched the two films, and PET-MAD relaxed them, and then, with every mass set to 25 u, melted the middle of the stack at 5000 K, held it at 3200 K for 4.5 ps, cooled it to 1400 K in 9 ps and then to 100 K, and relaxed it. r²SCAN at 500 eV (PAW, Γ point, dipole correction) then relaxed it for up to 12 steps, towards 0.12 eV/Å. Atoms tagged 0 stayed where the potentials put them, and those tagged 2 moved as one body. The undoped stacks' and crystalline oxides' values were calculated beforehand in the DFT code, with the same PAW files. A threshold shift is the vacuum step of a blank, which is the same stack with a layer of HfO₂, less this stack's.", "check_against_measurements": "This method missed its check: for six elements, differences between mean shifts were 0.32 V off, where 0.25 was allowed and predicting no change gives 0.44. That supports a large change's direction, and not its size. The other quantities are unchecked. No measured shift was compared for Nb. Measured with Y alone, in other stacks: −0.14 V for 0.1 nm of its oxide, and −0.22 V for 0.7 nm (Zheng et al., IEEE Transactions on Electron Devices, 2022).", "limits": "There is no silicon channel, gate metal or fixed charge, and the layer was put at the interface by hand. The potentials have no explicit long-range electrostatics. PET-MAD's energies favour large dipoles more than r²SCAN's do, so it probably exaggerates differences between layers. The slab's free faces can set its gap. The melt's height is fixed by an assumed volume for each oxide, which the added thickness mostly repeats.", "note": "This is one small glass. Its step scatters from glass to glass by 0.6 to 1.2 V, depending on the layer, so only the mean of many is a prediction. A state's shares are as the DFT code divides it among the atoms, and another division would give other shares.", "zero_of_the_shifts": "The blank only adds HfO₂ to HfO₂, which should shift nothing, yet its vacuum step lies 0.26 ± 0.05 V from that of the stack with no layer, for an unknown cause. So the zero of these shifts is unsure by about that much, and those from the blank were mostly more negative than the measured ones. This layer's mean shift is negative from the blank and positive from the stack with no layer, so the calculation doesn't show which way it moves a threshold.", "threshold_shift_of_all_cells_V": {"mean": -0.158, "standard_error": 0.061, "cells": 126, "mean_from_the_stack_with_no_layer": 0.104}, "r2SCAN": {"vacuum_step_hafnia_less_silica_eV": -1.339, "slab_gap_eV": 3.664, "highest_filled_state_shares": {"O": 0.95, "Si": 0.0, "Hf": 0.04, "Y": 0.01, "Nb": 0.01}, "lowest_empty_state_shares": {"O": 0.33, "Si": 0.0, "Hf": 0.06, "Y": 0.01, "Nb": 0.6}, "threshold_shift_V": -0.287, "largest_force_left_eV_per_angstrom": 0.992, "dopants": {"Nb": {"effective_coordination_number": 4.55, "oxygen_bond_angstrom": 1.914, "share_of_its_oxygens_on_Si": 0.11, "share_of_its_oxygens_on_Hf": 0.78}, "Y": {"effective_coordination_number": 5.27, "oxygen_bond_angstrom": 2.276, "share_of_its_oxygens_on_Si": 0.33, "share_of_its_oxygens_on_Hf": 0.62}}, "Si_O_Si_bridges": 43, "oxygens_on_one_Si": 10, "O_O_bonds": 0}, "structure_from_the_learned_potentials": {"cell_angstrom": [10.5, 10.5, 30.0], "elements": "O Si O O O O O O O O O O O Si Si Si O O Si Si O O O O Si Si O Si Si O Si O Si O O O O Si O Si Si O O O Si O O O O O Si O O O O O O O Si O Si O Si O O Si Si Si Si O O O O Hf O O O Hf O O O Hf O O Hf O O Hf Hf O O Hf O O O O Hf O O O O Hf Hf O Hf O Hf Hf O Hf O O O Hf O O Hf O O Hf O O O Hf Hf O Hf O O O O Hf Hf O O Hf O O O O O Hf O O O O O Y Y O O Nb O Y O O Nb O Nb O O Nb O O O O O Y", "tags": "100110001110111100110010000011100110110001111101011010011110000111001100121121222111221122211111122121222221211212221121221121112212211221112221111111111111111111111111", "positions_angstrom": [[7.711, 8.364, 12.402], [8.002, 7.991, 6.354], [7.133, 3.147, 7.725], [8.002, 6.489, 9.704], [1.284, 6.065, 10.973], [8.863, 3.274, 5.817], [6.727, 7.056, 5.967], [1.797, 2.548, 8.804], [10.039, 7.244, 12.467], [5.373, 5.627, 13.339], [4.342, 0.626, 13.36], [3.029, 1.208, 6.89], [10.0, 9.88, 12.432], [5.896, 0.679, 13.883], [9.932, 3.268, 12.093], [0.64, 6.104, 12.45], [7.755, 9.486, 5.692], [6.931, 1.698, 5.468], [5.119, 4.96, 11.888], [3.527, 9.961, 12.577], [6.109, 5.636, 8.1], [7.339, 0.576, 7.828], [10.408, 3.4, 10.548], [2.779, 5.827, 8.706], [5.842, 5.8, 6.513], [6.678, 1.872, 8.595], [9.803, 2.257, 8.273], [6.895, 0.259, 6.27], [4.322, 8.813, 9.81], [7.726, 6.108, 14.837], [5.604, 6.707, 17.0], [10.271, 7.116, 8.485], [10.006, 3.238, 6.954], [3.455, 8.622, 13.509], [5.632, 3.402, 12.108], [5.298, 10.439, 6.272], [6.085, 5.463, 10.728], [6.939, 2.479, 11.717], [10.113, 4.796, 7.4], [2.876, 5.554, 7.106], [8.895, 7.682, 9.143], [7.041, 2.094, 10.149], [8.296, 3.294, 12.2], [4.364, 9.727, 11.16], [9.202, 8.552, 11.931], [0.102, 1.919, 12.685], [8.03, 8.326, 7.939], [2.027, 2.93, 15.1], [1.516, 6.285, 6.521], [6.342, 9.803, 14.511], [0.53, 0.514, 11.948], [4.183, 9.732, 8.438], [6.824, 1.168, 12.625], [0.881, 2.665, 6.305], [4.234, 6.1, 6.382], [9.3, 8.69, 10.307], [3.648, 5.269, 11.255], [3.104, 7.796, 10.191], [2.732, 6.219, 10.268], [3.01, 3.944, 6.912], [10.464, 6.344, 7.061], [6.355, 4.455, 5.698], [4.367, 0.51, 7.475], [0.062, 4.577, 12.891], [0.413, 0.845, 10.339], [6.408, 6.41, 9.492], [2.219, 2.569, 7.224], [7.271, 3.165, 6.112], [0.362, 2.233, 9.507], [5.623, 7.837, 9.597], [9.401, 7.14, 6.055], [5.075, 1.674, 8.378], [3.784, 10.008, 20.566], [9.095, 10.165, 24.104], [7.31, 0.294, 17.288], [7.25, 7.008, 20.743], [5.595, 8.701, 22.711], [9.2, 6.364, 20.332], [2.095, 0.924, 22.524], [2.096, 3.449, 22.712], [7.346, 0.958, 24.48], [3.594, 8.657, 18.944], [2.236, 2.043, 18.965], [9.447, 10.075, 18.456], [7.344, 7.582, 23.0], [3.844, 6.209, 24.472], [5.569, 9.395, 18.961], [3.915, 3.352, 19.284], [2.096, 10.166, 24.105], [3.846, 9.017, 24.532], [9.093, 0.918, 22.521], [5.619, 0.444, 20.455], [7.38, 2.165, 20.828], [4.216, 2.76, 17.246], [9.225, 7.571, 18.696], [3.761, 4.911, 20.678], [7.568, 9.132, 18.456], [3.846, 0.959, 24.475], [2.096, 8.699, 22.713], [10.448, 7.69, 16.287], [5.596, 6.175, 22.519], [1.972, 6.028, 20.333], [3.845, 2.334, 23.005], [9.095, 3.444, 22.716], [5.596, 4.918, 24.101], [7.342, 3.768, 24.531], [3.844, 7.585, 23.002], [2.907, 7.508, 15.164], [7.344, 9.016, 24.527], [2.069, 0.614, 20.442], [3.916, 2.073, 20.882], [0.347, 3.766, 24.531], [8.473, 4.831, 18.996], [5.596, 10.167, 24.104], [9.097, 8.696, 22.713], [0.343, 6.207, 24.481], [0.56, 3.28, 19.129], [5.667, 1.758, 18.958], [9.099, 6.168, 22.52], [9.261, 0.641, 20.419], [2.09, 6.173, 22.522], [3.846, 3.768, 24.53], [10.303, 4.753, 15.946], [0.585, 8.754, 17.765], [0.345, 7.579, 23.006], [0.348, 7.306, 20.976], [5.372, 6.14, 20.39], [7.202, 2.98, 17.272], [0.346, 9.015, 24.532], [7.345, 6.21, 24.472], [2.591, 5.642, 15.973], [2.095, 4.917, 24.104], [7.344, 2.331, 23.006], [7.536, 10.031, 20.364], [0.438, 0.03, 16.464], [0.346, 2.33, 23.005], [5.595, 3.451, 22.71], [5.848, 4.349, 19.498], [1.887, 7.435, 18.907], [3.814, 7.442, 20.759], [5.598, 0.925, 22.523], [9.096, 4.916, 24.104], [0.343, 0.956, 24.476], [0.413, 2.152, 20.834], [1.671, 6.247, 13.711], [9.124, 2.111, 18.935], [2.528, 8.559, 16.711], [6.551, 4.317, 14.864], [6.456, 7.716, 13.949], [4.314, 0.218, 16.675], [0.386, 10.099, 20.686], [1.366, 4.617, 15.055], [2.142, 10.067, 18.622], [2.299, 1.343, 16.755], [4.797, 6.862, 18.428], [6.989, 7.589, 17.195], [7.412, 3.259, 19.067], [0.19, 4.92, 20.292], [5.616, 1.424, 16.902], [5.923, 5.188, 16.671], [2.041, 0.054, 12.271], [9.457, 1.185, 16.908], [2.189, 4.502, 18.848], [0.359, 2.509, 17.26], [5.932, 1.947, 14.997], [4.84, 7.363, 15.706], [8.878, 1.73, 15.371], [8.917, 6.305, 16.681]]}, "structure_after_r2SCAN": {"cell_angstrom": [10.5, 10.5, 30.0], "elements": "O Si O O O O O O O O O O O Si Si Si O O Si Si O O O O Si Si O Si Si O Si O Si O O O O Si O Si Si O O O Si O O O O O Si O O O O O O O Si O Si O Si O O Si Si Si Si O O O O Hf O O O Hf O O O Hf O O Hf O O Hf Hf O O Hf O O O O Hf O O O O Hf Hf O Hf O Hf Hf O Hf O O O Hf O O Hf O O Hf O O O Hf Hf O Hf O O O O Hf Hf O O Hf O O O O O Hf O O O O O Y Y O O Nb O Y O O Nb O Nb O O Nb O O O O O Y", "tags": "100110001110111100110010000011100110110001111101011010011110000111001100121121222111221122211111122121222221211212221121221121112212211221112221111111111111111111111111", "positions_angstrom": [[7.611, 8.492, 12.306], [8.002, 7.991, 6.354], [7.133, 3.147, 7.725], [7.995, 6.501, 9.726], [1.247, 6.148, 10.938], [8.863, 3.274, 5.817], [6.727, 7.056, 5.967], [1.797, 2.548, 8.804], [9.903, 7.301, 12.357], [5.335, 5.681, 13.278], [4.246, 0.676, 13.275], [3.029, 1.208, 6.89], [9.928, 9.946, 12.415], [5.803, 0.726, 13.792], [9.878, 3.344, 12.056], [0.527, 6.187, 12.377], [7.755, 9.486, 5.692], [6.931, 1.698, 5.468], [5.059, 4.989, 11.853], [3.444, 10.055, 12.428], [6.109, 5.636, 8.1], [7.339, 0.576, 7.828], [10.412, 3.458, 10.525], [2.779, 5.827, 8.706], [5.842, 5.8, 6.513], [6.678, 1.872, 8.595], [9.803, 2.257, 8.273], [6.895, 0.259, 6.27], [4.349, 8.825, 9.784], [7.747, 6.21, 14.692], [5.435, 7.11, 16.737], [10.271, 7.116, 8.485], [10.006, 3.238, 6.954], [3.302, 8.67, 13.255], [5.59, 3.438, 12.004], [5.298, 10.439, 6.272], [5.991, 5.574, 10.716], [6.903, 2.518, 11.677], [10.113, 4.796, 7.4], [2.876, 5.554, 7.106], [8.895, 7.682, 9.143], [7.06, 2.089, 10.13], [8.247, 3.353, 12.122], [4.336, 9.825, 11.067], [9.112, 8.646, 11.864], [0.034, 1.995, 12.676], [8.03, 8.326, 7.939], [1.948, 3.367, 15.048], [1.516, 6.285, 6.521], [6.248, 9.86, 14.433], [0.437, 0.593, 11.923], [4.183, 9.732, 8.438], [6.771, 1.201, 12.568], [0.881, 2.665, 6.305], [4.234, 6.1, 6.382], [9.266, 8.767, 10.248], [3.569, 5.23, 11.247], [3.174, 7.781, 10.198], [2.715, 6.228, 10.263], [3.01, 3.944, 6.912], [10.464, 6.344, 7.061], [6.355, 4.455, 5.698], [4.367, 0.51, 7.475], [-0.058, 4.69, 12.822], [0.307, 0.889, 10.322], [6.402, 6.451, 9.472], [2.219, 2.569, 7.224], [7.271, 3.165, 6.112], [0.352, 2.275, 9.5], [5.674, 7.905, 9.55], [9.401, 7.14, 6.055], [5.075, 1.674, 8.378], [3.559, 10.584, 20.112], [8.958, 10.798, 23.727], [7.168, 0.596, 17.091], [7.149, 7.634, 20.287], [5.457, 9.334, 22.334], [9.114, 6.827, 20.018], [1.958, 1.557, 22.147], [1.958, 4.082, 22.335], [7.208, 1.591, 24.103], [3.464, 9.281, 18.495], [2.153, 2.548, 18.503], [9.316, 10.479, 18.262], [7.207, 8.215, 22.624], [3.706, 6.842, 24.095], [5.508, 9.642, 18.932], [3.779, 3.872, 18.948], [1.958, 10.799, 23.728], [3.709, 9.65, 24.155], [8.956, 1.551, 22.144], [5.453, 0.817, 20.198], [7.379, 2.866, 20.502], [4.164, 3.101, 16.909], [9.146, 8.0, 18.324], [3.634, 5.473, 20.342], [7.467, 9.455, 18.353], [3.708, 1.592, 24.098], [1.958, 9.332, 22.336], [10.528, 7.757, 15.996], [5.458, 6.808, 22.142], [1.868, 6.579, 19.943], [3.707, 2.967, 22.628], [8.957, 4.077, 22.339], [5.458, 5.551, 23.724], [7.204, 4.401, 24.154], [3.706, 8.218, 22.625], [2.651, 7.874, 14.983], [7.206, 9.649, 24.15], [1.866, 1.22, 20.066], [3.687, 2.662, 20.544], [0.209, 4.398, 24.154], [8.274, 5.338, 18.651], [5.458, 10.8, 23.727], [8.959, 9.328, 22.336], [0.205, 6.84, 24.104], [0.472, 3.822, 18.53], [5.581, 2.192, 18.79], [8.961, 6.801, 22.143], [9.151, 1.228, 20.058], [1.952, 6.806, 22.145], [3.708, 4.401, 24.153], [10.389, 4.988, 16.416], [0.368, 9.119, 17.411], [0.207, 8.212, 22.629], [0.224, 7.851, 20.574], [5.203, 6.721, 20.034], [6.893, 3.307, 16.992], [0.208, 9.648, 24.155], [7.207, 6.842, 24.095], [2.567, 6.012, 15.892], [1.957, 5.55, 23.727], [7.206, 2.964, 22.629], [7.418, 10.619, 20.124], [-0.043, 0.205, 16.003], [0.208, 2.963, 22.628], [5.457, 4.084, 22.333], [5.696, 4.887, 19.166], [1.827, 7.948, 18.46], [3.656, 8.006, 20.421], [5.46, 1.558, 22.146], [8.958, 5.549, 23.727], [0.205, 1.589, 24.099], [0.252, 2.749, 20.358], [1.503, 6.433, 13.656], [8.899, 2.595, 18.464], [2.27, 9.306, 16.193], [6.549, 4.412, 14.811], [6.383, 7.766, 13.83], [4.164, 0.409, 17.045], [0.231, 10.703, 20.498], [1.263, 4.993, 15.166], [1.762, 10.525, 18.3], [2.056, 1.39, 16.444], [4.578, 7.348, 18.103], [6.856, 7.943, 16.954], [7.236, 3.756, 18.778], [0.084, 5.453, 19.816], [5.442, 1.737, 16.773], [5.749, 5.598, 16.387], [1.967, 0.178, 12.184], [9.154, 1.498, 16.584], [2.128, 5.012, 18.508], [0.238, 2.52, 16.963], [5.755, 2.013, 14.855], [4.616, 7.778, 15.49], [8.582, 2.405, 15.186], [8.822, 6.574, 16.535]]}, "run_times": ["melt and quench of 2 cells with the learned potential PET-MAD, 64 runs (168 atoms): 2,430 to 6,181 s each on 4 vCPUs (AMD EPYC, Intel Xeon).", "r²SCAN relaxation, 128 runs (168 atoms): 105 to 1,023 s each on 16 vCPUs (AMD EPYC, Intel Xeon).", "HSE06 single point, 4 runs (168 atoms): 433 to 1,474 s each on 16 vCPUs (AMD EPYC, Intel Xeon)."]}